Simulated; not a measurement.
{"formula": "La3MgAlS7", "space_group": "P6_3", "property": "Bader charges", "method": {"name": "r²SCAN, with Bader's analysis of the density", "program": "our DFT code", "known_error": "In our tests on over 100 crystals, our DFT code's and VASP's mean charges of an element differed by 0.01 e in the median, and by about 0.3 e at most, in perchlorates, where our DFT code's match a calculation with all the electrons."}, "notes": ["Sites are numbered by element in the order of the structure's list, and are given only where an element's atoms differ by 0.05 e or more.", "A Bader charge is not an oxidation state: in a salt it's usually smaller, and in an alloy it also counts how the atoms share the space.", "Our own script averages the atoms' charges, and gives any maximum of the density on a bond between two like atoms of a non-metal or metalloid to those atoms.", "The remaining notes are on the crystal's structure and ground state.", "The gap in r²SCAN is typically 20 to 30% too narrow, by our tests."], "structure": {"cell": {"a": 10.253, "c": 6.111}, "sites": [["La", "6c", 0.139, 0.3759, 0], ["Mg", "2a", 0, 0, 0.2898], ["Al", "2b", "1/3", "2/3", 0.4203], ["S", "2b", "1/3", "2/3", 0.7837], ["S", "6c", 0.0882, 0.234, 0.5463], ["S", "6c", 0.1032, 0.5836, 0.2743]], "relaxed_in": "r²SCAN", "starting_structure": "a calculated one from the Materials Project"}, "values": {"mean_charges_e": {"La": 1.97, "Mg": 1.69, "Al": 2.35, "S": -1.42}, "charges_of_unlike_sites_e": {"S1": -1.42, "S2": -1.45, "S3": -1.39}, "mean_basin_volumes_Å3": {"La": 20.9, "Mg": 5.4, "Al": 5.0, "S": 29.3}}, "ground_state": {"method": "r²SCAN", "program": "our DFT code", "energy_above_hull_meV_per_atom": 0, "magnetic_order": "none"}, "run_times": {"this_property": ["Our DFT code, r²SCAN single point with Bader charges (24 atoms, 96 k-points): 27 s on 16 vCPUs (Intel Xeon)."]}}